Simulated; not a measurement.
{"molecule": "RuCl2Br", "what": "The cross section and rate for the ionisation of bromodichlororuthenium by electrons, with its polarisability, in the gas", "formula": "BrCl2Ru", "about": "Each species is calculated as one molecule in vacuum, in its lowest form found. Molecules are chosen to fill series, and some have never been made.", "series": ["The ions of MCl2Br, in the gas", "The ions of RuCl2X, in the gas", "The ions of RuClₙBr, in the gas", "The ions of RuCl₃₋ₙBrₙ, in the gas", "The ions of RuCl2Brₙ, in the gas"], "method": {"structure": "The lowest form found of the neutral, a quartet, from starts that the learned potential OrbMol-v2 proposed. It was relaxed in ωB97X-D3(BJ), in PySCF.", "cross_section": "The binary-encounter-Bethe (BEB) model of Kim and Rudd (Phys. Rev. A 50, 3954), a formula with no fitted constant, on the binding and kinetic energies of Hartree–Fock orbitals from PySCF 2.15.1. Those are in def2-TZVP. The level with the largest share (75%) of the orbital that ωB97X-D3(BJ)'s ion lacks is moved to ωB97M-V's vertical ionisation energy, as is any that lies above that, and the others keep Hartree–Fock's energies, which are often too deep. The rates depend strongly on those levels, so they're rougher than the peak. It's the total over all the ions that a collision gives, but leaves out excitation followed by autoionisation. Orbitals of like energies are listed together. Atoms beyond Ne have that basis uncontracted, and SBKJC core potentials, after Huo and Kim (Chem. Phys. Lett. 319, 576). Ionisation from those cores is left out.", "on_G₀W₀'s_levels": "The same sum, on ωB97X-D3(BJ)'s orbitals in that basis, with their binding energies from PySCF's G₀W₀ (density-fitted, by analytic continuation), and with no level moved. Each estimates a band of the photoelectron spectrum, without spin–orbit coupling, though beyond about 20 eV a real band often breaks up into satellites. Levels that DFT puts deeper than 40 eV only keep DFT's energies, and are marked so. A level's make-up is Löwdin's, in the free atoms' orbitals. Each spin has levels of its own, which only roughly stand for the ion's multiplets.", "dipole_and_polarisability": "ωB97M-V without its VV10 term, in PySCF, with all electrons in x2c-TZVPPall and diffuse functions. The polarisability is the electronic part alone, from the dipole in small static fields."}, "checks_against_measurements": ["On 1 measured peak cross section of a transition metal's compound, BEB on Hartree–Fock's levels is off by 0.30 Å² (2.0%), but that is too few to judge. BEB on G₀W₀'s levels is off by 9.7%.", "The rates, and the cross sections away from the peak, aren't checked.", "On 23 measured first photoelectron bands of transition metals' compounds (mostly closed shells), G₀W₀ is off by a mean of 0.25 eV (2.6%) and at most 0.7 eV, which passes the limit of 5% that was set beforehand. Their deeper levels aren't checked.", "On 16 measured polarisabilities (of hydrides, halides, three metallocenes and OsO4), ωB97M-V is off by a mean of 0.31 Å³ (3.6%), which passes the limit of 6% that was set beforehand, as do its trends. It had no case like this one, so this counts as unchecked."], "vertical_ionisation_energy_eV": {"ωB97M-V": 9.7, "PBE0-D3(BJ)": 9.38, "r²SCAN-D4": 9.16, "B2GP-PLYP-D3(BJ)": 9.3, "CCSD(T)": 9.46}, "Hartree–Fock_orbitals_[binding_eV,kinetic_eV,electrons]": [[11.6, 28.6, 1], [11.7, 21.0, 1], [11.9, 24.5, 1], [11.9, 44.5, 1, "moved to the ionisation energy"], [12.3, 19.3, 1], [12.3, 34.6, 1], [12.4, 30.8, 2], [12.9, 21.4, 1], [13.2, 23.9, 2], [13.5, 23.3, 4], [14.1, 26.4, 1], [15.3, 36.5, 1], [15.8, 36.0, 1], [15.9, 54.5, 1], [17.4, 47.1, 1], [17.6, 68.4, 1], [18.0, 64.4, 1], [19.0, 62.5, 1], [28.6, 14.9, 2], [29.5, 15.9, 3], [30.0, 15.8, 1], [60.6, 60.6, 3], [67.5, 60.4, 3], [88.8, 37.6, 1], [94.5, 37.3, 1]], "BEB_cross_section_Å²": {"10 eV": 0.0165, "12 eV": 0.176, "15 eV": 1.75, "20 eV": 5.12, "30 eV": 9.53, "50 eV": 13.1, "70 eV": 13.7, "100 eV": 13.3, "200 eV": 10.5, "500 eV": 6.16, "1000 eV": 3.73}, "its_peak": {"eV": 72, "Å²": 13.7}, "BEB_rate_coefficient_for_Maxwellian_electrons_m³_per_s": {"kT = 2 eV": {"value": 2.4e-16, "with_the_methods'_highest_and_lowest_ionisation_energies": [2.4e-16, 2.6e-16]}, "kT = 3 eV": {"value": 2.4e-15, "with_the_methods'_highest_and_lowest_ionisation_energies": [2.4e-15, 2.5e-15]}, "kT = 5 eV": {"value": 1.7e-14, "with_the_methods'_highest_and_lowest_ionisation_energies": [1.7e-14, 1.8e-14]}, "kT = 10 eV": {"value": 9.5e-14, "with_the_methods'_highest_and_lowest_ionisation_energies": [9.5e-14, 9.6e-14]}}, "on_G₀W₀'s_levels": {"G₀W₀_levels_[binding_eV,kinetic_eV,electrons,make-up]": [[9.7, 52.9, 1, "66% Ru 4d"], [10.1, 44.3, 1, "36% Br 4p, 35% Cl 3p"], [10.6, 47.1, 1, "67% Cl 3p, 32% Ru 4d"], [10.7, 36.4, 1, "68% Br 4p, 23% Ru 4d"], [10.7, 49.8, 1, "56% Ru 4d, 21% Br 4p"], [10.9, 21.7, 1, "62% Br 4p, 37% Cl 3p"], [11.4, 24.7, 1, "62% Cl 3p, 35% Br 4p"], [11.5, 22.6, 1, "79% Br 4p"], [12.0, 22.5, 2, "92% Cl 3p"], [12.5, 25.4, 2, "81% Cl 3p"], [12.6, 22.9, 3, "85% Cl 3p"], [13.2, 34.0, 1, "59% Br 4p, 33% Ru 4d"], [13.3, 30.1, 1, "57% Cl 3p, 30% Ru 4d"], [13.3, 54.3, 1, "76% Ru 4d, 20% Br 4p"], [13.7, 41.3, 1, "46% Ru 4d, 43% Br 4p"], [14.0, 49.1, 1, "67% Ru 4d, 33% Cl 3p"], [14.4, 34.0, 1, "64% Cl 3p, 29% Ru 4d"], [14.8, 49.0, 1, "67% Ru 4d, 25% Cl 3p"], [15.0, 37.7, 1, "56% Cl 3p, 36% Ru 4d"], [24.5, 15.1, 2, "90% Br 4s"], [24.9, 16.0, 3, "93% Cl 3s"], [25.4, 15.7, 1, "83% Cl 3s"], [54.8, 60.6, 3, "99% Ru 4p", "DFT's"], [57.3, 60.6, 3, "99% Ru 4p", "DFT's"], [78.5, 37.6, 1, "98% Ru 4s", "DFT's"], [80.7, 37.6, 1, "98% Ru 4s", "DFT's"]], "BEB_cross_section_Å²": {"10 eV": 0.015, "12 eV": 0.539, "15 eV": 2.89, "20 eV": 6.97, "30 eV": 12.0, "50 eV": 15.7, "70 eV": 16.3, "100 eV": 15.7, "200 eV": 12.2, "500 eV": 7.09, "1000 eV": 4.28}, "its_peak": {"eV": 69, "Å²": 16.3}, "BEB_rate_coefficient_for_Maxwellian_electrons_m³_per_s": {"kT = 2 eV": 4.1e-16, "kT = 3 eV": 3.6e-15, "kT = 5 eV": 2.4e-14, "kT = 10 eV": 1.2e-13}, "agreement": "Its first level, at 9.70 eV, is within 1% of ωB97M-V's vertical ionisation energy without its spin–orbit shift. Its peak is 19% above that on Hartree–Fock's levels, and its rate at kT = 3 eV is 54% above theirs."}, "in_ωB97M-V": {"dipole_moment_D": 0.27, "mean_polarisability_Å³": 14.0}, "atoms_in_ωB97X-D3(BJ)_Å": "Ru 0.000 0.000 0.000; Cl 1.145 -1.854 0.287; Cl -1.852 1.176 0.138; Br 1.520 1.455 -0.914", "run_times": ["ωB97X-D3(BJ) relaxations of a neutral species, with its vibrations, and its single points in four functionals and with spin–orbit coupling, and its ions at that structure, its Hartree–Fock orbitals and its dipole in small fields, in PySCF (4 atoms): 2,468 s on 4 vCPUs (AMD EPYC).", "ωB97X-D3(BJ) single points of a neutral and its cation, with the neutral's Hartree–Fock orbitals and G0W0 levels, in PySCF (4 atoms): 150 s on 4 vCPUs (Intel Xeon)."]}